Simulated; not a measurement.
{"formula": "Nb5Ga2Ge", "space_group": "I4/mcm", "property": "orbital make-up of the electronic states", "method": {"name": "r²SCAN, with Löwdin's projections of the states", "program": "our DFT code", "known_error": "In our tests on 61 crystals, our DFT code and VASP agreed within 0.05 eV on a centre and 1 point on a share nine times in ten, but another choice of orbitals often changes a share by 10 to 60% of itself, and typically moves a centre by 0.1 eV, or by 0.3 for an early metal's d and 0.7 for a metal's p."}, "notes": ["Our DFT code projects the states on free atoms' orbitals, made orthogonal by Löwdin's method, and our own script averages over energy, so counts and shares are approximate.", "A shell's centre is the mean energy of the middle 80% of its filled states, over all its element's atoms, and its marks are the means around their 10% and 90% points. Its count includes its share of the bonds, so a formally empty shell has one too.", "Energies are from the Fermi level, and states are counted down to −17 eV. A shell may have gaps between its marks, so its centre is a mean and needn't be a level. Weight in a distant band can pull a mark far out, and the centre too.", "Densities of states are of both spins, and are converged to about 5%, except beside narrow peaks and in dips. Those at the Fermi level are averaged over about 0.1 eV, so beside a steep edge they take in its tail.", "The rest of the states lies in shells that aren't named, such as most elements' outer s, or in no orbital, as between the atoms. Most metals' empty p shells aren't projected on, so their neighbours' counts and shares take in part of that weight."], "caution": "The crystal's structure or ground state is in some doubt; see the notes after the results.", "values": {"filled_shells": {"Nb 4d": {"electrons_per_atom": 4.2, "centre_eV": -2.07, "lower_mark_eV": -5.1, "upper_mark_eV": -0.5}, "Ga 4s": {"electrons_per_atom": 1.0, "centre_eV": -7.01, "lower_mark_eV": -8.1, "upper_mark_eV": -4.0}, "Ga 4p": {"electrons_per_atom": 2.3, "centre_eV": -2.6, "lower_mark_eV": -4.9, "upper_mark_eV": -1.0}, "Ge 4s": {"electrons_per_atom": 1.2, "centre_eV": -9.81, "lower_mark_eV": -11.8, "upper_mark_eV": -4.9}, "Ge 4p": {"electrons_per_atom": 2.8, "centre_eV": -4.01, "lower_mark_eV": -7.8, "upper_mark_eV": -1.9}}, "states_at_the_fermi_level_per_eV_per_atom": 0.72, "mean_states_per_eV_per_atom_in_ranges_from_the_fermi_level": {"−1.5 to 0 eV": 0.79, "−0.3 to 0 eV": 0.57, "0 to 0.3 eV": 0.6, "0 to 1.5 eV": 0.56}, "shares_at_the_fermi_level_percent": {"Nb 4d": 85, "Ga 4p": 7, "Ge 4p": 2, "Ga 4s": 1, "the rest": 4}, "states_at_the_fermi_level_per_eV_per_atom_of_its_element": {"Nb 4d": 0.98, "Ga 4s": 0.025, "Ga 4p": 0.2, "Ge 4s": 0.013, "Ge 4p": 0.14}}, "structure": {"cell": {"a": 10.282, "c": 5.08}, "sites": [["Nb", "4b", 0, 0.5, 0.25], ["Nb", "16k", 0.0749, 0.2206, 0], ["Ga", "8h", 0.1659, 0.6659, 0], ["Ge", "4a", 0, 0, 0.25]], "relaxed_in": "r²SCAN", "starting_structure": "a calculated one, made by putting other elements into a structure from the Materials Project or the Crystallography Open Database and relaxing it with the learned potential PET-OMat"}, "ground_state": {"method": "r²SCAN", "program": "our DFT code", "energy_above_hull_meV_per_atom": 32, "magnetic_order": "none"}, "notes_on_the_results": {"notes": ["Within 1.5 eV of the Fermi level the density of states, per eV and atom and averaged over about 0.1 eV, is highest (1.12) at −1.35 eV. Within 1.5 eV of the Fermi level it is lowest (0.43) at +0.35 eV.", "The remaining notes are on the crystal's structure and ground state.", "The crystal lies 32 meV per atom above another structure of this formula, one from Alexandria in space group I4/mcm too but with its atoms arranged differently."]}, "run_times": {"this_property": ["Our DFT code, r²SCAN single point with density of states (16 atoms, 8×8×8 k-mesh, 15×15×15 k-mesh for the density of states): 72 s on 16 vCPUs (Intel Xeon)."]}}